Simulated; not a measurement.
{"formula": "SrCuAs", "space_group": "P6_3/mmc", "property": "point defect", "of": {"defect": "La on Sr's site"}, "method": {"name": "DD-RSH-CAM supercell at one k-point, with the atoms held where r²SCAN left them after a search in PBEsol, and corrected for its size", "program": "VASP 6.6.1, with our DFT code for the band gap and the permittivities, and pydefect 0.10.1 for the correction", "known_error": "Seventeen donors' levels were 0.19 eV from measured ones on average, but the six deeper than 0.1 eV were 0.4 off and the worst 1.7."}, "notes": ["Charges from +1 to −1 were calculated, in a supercell of 48 atoms whose images lie 11.2 Å apart. There, at one mean-value k-point, away from Γ, VASP relaxed eleven defect structures with PBEsol, and then, with r²SCAN, the best at each charge that the defect held. A relaxation stops, often at its first step in the second functional, once it is predicted to gain under 4 meV more in the first or 8 meV in the second, and that gain is counted. One that runs out of steps may have up to 50 meV left. The size correction (after Kumagai and Oba) uses a static permittivity of 16.5 to 19.2 by axis.", "Each charge's spin was chosen at a k-point that splits degenerate levels, and in PBEsol unless another came close there, so a higher one may be the true one. Only the nearest neighbours are listed, so longer bonds may be left out."], "caution": "Some of these results are doubtful; see the notes after them.", "values": {"host_band_gap_eV": 0.64}, "structure": {"cell": {"a": 4.248, "c": 8.566}, "sites": [["Sr", "2a", 0, 0, 0], ["Cu", "2c", "1/3", "2/3", 0.25], ["As", "2d", "1/3", "2/3", 0.75]], "relaxed_in": "r²SCAN", "starting_structure": "a calculated one from the Materials Project"}, "ground_state": {"method": "r²SCAN", "program": "our DFT code", "energy_above_hull_meV_per_atom": 0, "magnetic_order": "none"}, "notes_on_the_results": {"notes": ["VASP then ran DD-RSH-CAM on three of the defect's structures and on the perfect cell, with the atoms held. Those are the states that were stable in r²SCAN or might become so, with any other spin that lay lowest in PBEsol but that neither of the two could hold, and the hybrid hasn't tested any other charge. The valence-band top is the perfect cell's highest level, moved by r²SCAN's step from its k-point to the true top, and the gap of 0.6 eV is DD-RSH-CAM's by our DFT code. DD-RSH-CAM's share of exact exchange falls from 100% at short range to 8% at long range, which is the inverse of the crystal's electronic permittivity, and is half way between at 0.4 Å. In our tests DD-RSH-CAM gives Cu₂O its measured gap, but makes those of CuCl, CuBr and CuI 0.5 to 0.8 eV too wide.", "The study in r²SCAN has these doubts. At a charge of 0 the electron settles on La, whose empty 4f levels r²SCAN puts too low, so that charge's energy and levels aren't settled. The hybrid ran only on its structures, so a level beside a charge of 0 isn't settled here either.", "A carrier is widely spread in the hybrid. In so small a cell its exchange with itself and the size correction then make its level too deep, so that isn't settled.", "A charge of −1 isn't counted, since its last carriers are probably the band's own, which only so small a cell holds near the defect.", "As the Fermi level rises through the gap, the defect's charge seems to go from +1 to 0, then −1. (+1/0) isn't settled, and came out 0.43 eV above the valence-band top and 0.22 eV below the conduction-band bottom. (0/−1) isn't settled, and came out 0.61 eV above the valence-band top and 0.03 eV below the conduction-band bottom.", "Counting from the valence-band top, the study from r²SCAN's energies, in HSE06's gap of 0.5 eV, has (+1/0) at 0.43 eV. That puts (+1/0) 0.10 eV below HSE06's conduction-band bottom. Not all of that study's levels are settled.", "At a charge of +1, it has 6 As at 3.19 Å, 6 Cu at 3.22 Å and 8 Sr at 4.28 Å, where Sr had 6 Cu at 3.26 Å, 6 As at 3.26 Å and 8 Sr at 4.25 to 4.28 Å. At a charge of 0, with one unpaired electron and 36% of the atoms' spin on one La, it has 6 Cu at 3.22 to 3.24 Å, 6 As at 3.23 Å and 8 Sr at 4.24 to 4.29 Å, where Sr had 6 Cu at 3.26 Å, 6 As at 3.26 Å and 8 Sr at 4.25 to 4.28 Å. At a charge of −1, with two unpaired electrons and 35% of the atoms' spin on one La, it has 6 Cu at 3.22 Å, 6 As at 3.26 Å and 8 Sr at 4.22 to 4.30 Å, where Sr had 6 Cu at 3.26 Å, 6 As at 3.26 Å and 8 Sr at 4.25 to 4.28 Å.", "At a charge of 0 and −1 a carrier has a wide orbital, which in so small a cell gains up to 0.16 eV too much by exchange with itself, so it may be bound that much less.", "Where La has a partly filled d or f shell, its levels are less sure, since its structures and spins come from semilocal functionals, and a hybrid too can misplace such a shell. At a charge of −1 the extra electrons spread widely from each of the search's usual starting structures that settled in PBEsol, whose conduction band lies too low. So four distorted starting structures were relaxed again at a k-point where that band lies 0.17 eV higher. None gave a settled structure with those electrons localised in the gap. A DX centre isn't ruled out.", "The remaining notes are on the crystal's structure and ground state.", "In r²SCAN, a gap as narrow as this crystal's is often half the real one, or less."]}, "run_times": {"this_property": ["Our DFT code, r²SCAN DFPT permittivity and Born charges with their ground state (6 atoms, 405 k-points, further k-points of its own for the field's response): 56 s on 16 vCPUs (AMD EPYC).", "Our DFT code, RPA@r²SCAN dielectric matrix at one q-point with its ground state (6 atoms, 4 k-points, 1,201 empty bands, 150 eV screening cutoff): 12 s on 16 vCPUs (AMD EPYC).", "Our DFT code, DD-RSH-CAM single point (6 atoms, 196 k-points): 50 s on 16 vCPUs (AMD EPYC).", "Our DFT code, DD-RSH-CAM's screened stand-in single point with band energies, 2 runs (6 atoms, 196 k-points): 49 s (bands at 1 k-point) and 66 s (bands at 3 k-points) on 16 vCPUs (AMD EPYC).", "Our DFT code, r²SCAN single point (6 atoms, 81 k-points): 6 s on 4 vCPUs (AMD EPYC).", "Our DFT code, HSE06 single point with band energies, 2 runs (6 atoms, 196 k-points): 44 s (bands at 3 k-points) and 57 s (bands at 1 k-point) on 16 vCPUs (AMD EPYC).", "Our DFT code, r²SCAN single point with band energies (6 atoms, 196 k-points, bands at 4 k-points): 8 s on 4 vCPUs (AMD EPYC).", "Our DFT code, r²SCAN DFPT Γ-point phonons, permittivity and Born charges with their ground state (6 atoms, 405 k-points, further k-points of its own for the field's response): 66 s on 16 vCPUs (AMD EPYC).", "pydefect, finite-size charge corrections, 14 runs: 2 to 3 s each on 4 vCPUs, summing to 30 s.", "Its runs, timed or not, include those on the perfect crystal, and the semilocal search for the defect's structures."]}}